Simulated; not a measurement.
{"formula": "CeOs4P12", "space_group": "Im-3", "property": "relaxed structure and ground state", "method": {"name": "revPBE+D3", "program": "dft", "in_general": "The crystal is relaxed with density functional theory in a plane-wave PAW code, using revPBE+D3, with spin. That is revPBE, a GGA functional, with the D3(BJ) correction for dispersion forces. DFT starts from a learned potential's guess (PET-MAD or PET-OMat) where that lies near the starting structure, and from the starting structure too where the guess goes far. A few collinear magnetic orders are tried wherever a moment survives, and the relaxation keeps the starting symmetry unless such an order lowers it. All this is at 0 K, for perfectly ordered crystals, without zero-point energy, spin–orbit coupling or a Hubbard U."}, "notes": ["Ce's 4f electrons are in the valence. Functionals often place such levels poorly, and we haven't tested revPBE+D3 on them."], "values": {"volume_Å3_per_atom": 15.01, "density_g_per_cm3": 8.28, "formation_energy_eV_per_atom": -0.759, "band_gap_eV": 0.24, "least_direct_gap_eV": 0.24, "magnetic_order": "none"}, "structure": {"cell": {"a": 7.992}, "sites": [["Ce", "2a", 0, 0, 0], ["Os", "8c", 0.25, 0.25, 0.25], ["P", "24g", 0, 0.1432, 0.3564]], "relaxed_in": "revPBE+D3", "starting_structure": "a calculated one from the Materials Project", "before_relaxation": {"space_group": "Im-3", "cell": {"a": 8.084}, "sites": [["Ce", "2a", 0, 0, 0], ["Os", "8c", 0.25, 0.25, 0.25], ["P", "24g", 0, 0.143, 0.3555]]}}, "notes_on_the_results": {"notes": ["Relaxed CeOs₄P₁₂: space group Im-3, 17 atoms in the primitive cell, 15.01 Å³ per atom, 8.28 g/cm³", "Neighbours: Ce has 12 P at 3.07 Å and 8 Os at 3.46 Å. Os has 6 P at 2.33 Å and 2 Ce at 3.46 Å [OsP₆ octahedron, angles 82 to 98°]. P has 2 P at 2.29 and 2.30 Å, 2 Os at 2.33 Å and 1 Ce at 3.07 Å. The shortest Os–Os distance is 4.00 Å.", "Formation energy: −0.759 eV per atom, from fcc Ce (space group Fm-3m), hcp Os (space group P6_3/mmc) and black P (space group Cmce; measured enthalpies usually start from red P or else from white P, which lies higher).", "Magnetism: no moments. No lower state came from starting with parallel or opposed spins.", "Band gap (revPBE+D3): 0.24 eV, direct, at Γ."]}, "run_times": {"this_calculation": ["revPBE+D3 single point, 6 runs: from 3 s (17 atoms, 4×4×4 k-mesh, light settings) to 23 s (34 atoms, 32 k-points, spin-polarised, light settings) on 4 vCPUs (AMD EPYC), summing to 73 s.", "revPBE+D3 single point (34 atoms, 32 k-points, spin-polarised, light settings): 36 s on 16 vCPUs (Intel Xeon).", "revPBE+D3 relaxation (17 atoms, 5×5×5 k-mesh, 5 steps): 21 s on 4 vCPUs (AMD EPYC).", "revPBE+D3 single point with band energies, 2 runs (17 atoms, 5×5×5 k-mesh): 3 s (bands at 2 k-points) and 8 s (bands at 35 k-points) on 4 vCPUs (AMD EPYC).", "s-dftd3, D3 dispersion energies at several volumes (17 atoms): 1 s on 4 vCPUs (AMD EPYC).", "Together these used 17 vCPU-minutes."]}}